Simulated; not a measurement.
{"formula": "Li2MgZnAs2", "space_group": "P-4m2", "property": "spin–orbit splittings at the band edges", "method": {"name": "r²SCAN with spin–orbit coupling", "program": "dft", "known_error": "In our tests on 11 semiconductors with no atom heavier than tellurium, r²SCAN's split-off energies were typically 5% under the measured ones (in Carrier and Wei, arXiv:cond-mat/0403409), while its gaps are usually too narrow, and its spin splittings have had only one test against measurement (Sakano et al., arXiv:1205.3005)."}, "notes": ["The bands, and so the gap, were made self-consistent with spin–orbit coupling, with no atom moved.", "The remaining notes are on the crystal's structure and ground state.", "The gap in r²SCAN is typically 20 to 30% too narrow, by our tests."], "values": {"r²SCAN_gap_without_the_coupling_eV": 1.58, "r²SCAN_gap_with_the_coupling_eV": 1.5, "valence_top_at": "Γ", "conduction_bottom_at": "Γ", "valence_split_off_energy_eV": 0.27, "valence_spin_splitting_meV": 0, "valence_spin_splitting_coefficient_α_eV_Å": "under 0.05", "conduction_spin_splitting_meV": 0, "conduction_spin_splitting_coefficient_α_eV_Å": "under 0.05"}, "structure": {"cell": {"a": 4.269, "c": 6.041}, "sites": [["Li", "1a", 0, 0, 0], ["Li", "1c", 0.5, 0.5, 0.5], ["Mg", "1b", 0.5, 0.5, 0], ["Zn", "1d", 0, 0, 0.5], ["As", "2g", 0, 0.5, 0.2587]], "relaxed_in": "r²SCAN", "starting_structure": "a calculated one, made by putting other elements into a structure from the Materials Project or the Crystallography Open Database and relaxing it with the learned potential PET-OMat"}, "ground_state": {"method": "r²SCAN", "program": "dft", "energy_above_hull_meV_per_atom": 17, "magnetic_order": "none"}, "notes_on_the_results": {"notes": ["Without the coupling, the valence edge at Γ has three levels within 11 meV. With it, the second pair of levels there lies 7.5 meV lower than the first, and the third 279 meV lower. That fits one threefold level which the crystal field has split, with a split-off energy of 275 meV, though the levels' orbitals weren't examined.", "Without the coupling, the conduction edge isn't a threefold level that lies clear of the other bands, so it gets no split-off energy.", "Spins at the valence edge: the band's two branches lie within 1 meV of each other. Near Γ they have no splitting that is linear in k, or one with a coefficient under 0.05 eV Å. The fit gives about 0.019, which is too small to be resolved here.", "Spins at the conduction edge: the band's two branches lie within 1 meV of each other. Near Γ they have no splitting that is linear in k, or one with a coefficient under 0.05 eV Å. The fit gives about 0.006, which is too small to be resolved here."]}, "run_times": {"this_property": ["r²SCAN+SOC single point with band energies (6 atoms, 96 k-points, with a search for the band edges over many further k-points): 16 s on 16 vCPUs (Intel Xeon)."]}}